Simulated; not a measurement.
{"formula": "Fr2TlFeF6", "space_group": "Fm-3m", "property": "relaxed structure and formation energy", "method": {"name": "r²SCAN+U (U = 2.5 eV on Fe)", "program": "our DFT code", "known_error": "On oxides and halides with a U in our tests, it missed measured formation enthalpies by 0.03 eV per atom and volumes by 1% on average."}, "notes": ["DFT took every step of the relaxation. No distortion of lower symmetry was looked for, except any that an order of spins or orbitals brings, so the crystal may be unstable against one.", "The values with spin–orbit coupling rest on a further run, with no atom moved and the spins started along c. All the others leave it out. In our tests on six compounds, our DFT code and VASP differed by 0.01 eV per atom on average in the coupling's effect on the formation energy.", "The hull is built from a list of measured and predicted phases of these elements, in the same method. Most of those were relaxed by a learned potential and then loosely by DFT, which in a few left the potential's cell as it was.", "The energies of the metals with a U, and of O₂, F₂ and Cl₂, each have a shift that is fitted to measured formation enthalpies.", "In our tests on fluorides of Cr and Co, the method favoured the metal's higher valence by about 0.2 eV per metal atom, which bears on the energy above the hull.", "Our list of phases has no other structure of this formula, so none was compared.", "Nearly all the compounds of Fr from which the hull is built are copies of like elements' compounds, so a missing competing phase is likelier than usual.", "Francium has no stable isotope, so this crystal is radioactive.", "Its gap is called direct or indirect in the zone of the magnetic cell, which is twice as large as the crystal's primitive cell and folds its bands.", "In our tests on five chlorides and bromides, the gap in r²SCAN with a U was up to 1.5 eV too narrow. We have tested no fluoride, whose gap may be several eV too narrow.", "r²SCAN+U can choose the wrong magnetic order, or give one to a crystal that really has none."], "values": {"formation_energy_eV_per_atom": -2.697, "energy_above_hull_meV_per_atom": 0, "band_gap_eV": 3.13, "gap_is_direct": true, "least_direct_gap_eV": 3.13, "density_g_per_cm3": 6.76, "volume_Å3_per_atom": 20.14, "magnetic_order": "antiferromagnetic", "kind_of_order_is_decided_in_this_method": true, "net_moment_μB_per_formula_unit": 0.0, "formation_energy_with_spin_orbit_eV_per_atom": -2.678, "band_gap_with_spin_orbit_eV": 3.09, "dimensions_of_bonding": 3, "is_polar": false, "nearest_neighbours_Å": {"Fe–F": 1.95, "Tl–F": 2.7, "Fr–F": 3.31}, "neighbours": {"Fr": "12 F at 3.31 Å [distorted FrF₁₂ cuboctahedron]", "Tl": "6 F at 2.70 Å [TlF₆ octahedron]", "Fe": "6 F at 1.95 Å [FeF₆ octahedron]", "F": "1 Fe at 1.95 Å, 1 Tl at 2.70 Å (Fe–F–Tl 180°) and 4 Fr at 3.31 Å"}, "lowest_mixture_of_other_formulas": [{"formula": "Fr2FeF5", "space_group": "Pnma", "share_of_atoms": 0.8, "formation_energy_eV_per_atom": -2.865, "structure_is_by_analogy": true}, {"formula": "TlF", "space_group": "Pbcm", "share_of_atoms": 0.2, "formation_energy_eV_per_atom": -1.893, "structure_is_from": "the Materials Project"}], "energy_above_that_mixture_meV_per_atom": -27}, "structure": {"cell": {"a": 9.305}, "sites": [["Fr", "8c", 0.25, 0.25, 0.25], ["Tl", "4a", 0, 0, 0], ["Fe", "4b", 0.5, 0.5, 0.5], ["F", "24e", 0.2903, 0, 0]], "relaxed_in": "r²SCAN+U (U = 2.5 eV on Fe)", "before_relaxation": {"source": "a guess, made by putting other elements into another crystal's structure, with its cell estimated from like compounds, by learned potentials and a fit to DFT's volumes", "space_group": "Fm-3m", "cell": {"a": 9.334}, "sites": [["Fr", "8c", 0.25, 0.25, 0.25], ["Tl", "4a", 0, 0, 0], ["Fe", "4b", 0.5, 0.5, 0.5], ["F", "24e", 0.2885, 0, 0]]}}, "notes_on_the_results": {"notes": ["Through its 6 F, Tl shares corners with 6 Fe. Through its 6 F, Fe shares corners with 6 Tl. That count leaves out Fr.", "The formation energy is relative to bcc Fr (a calculated form, as the solid has never been made), hcp Tl, Fe's fitted energy and F₂'s fitted energy.", "The relaxed crystal is itself among the listed phases, one built by analogy with a form of Cs₂TlFeF₆.", "Occupations of the d shells' natural orbitals, out of 1 for each spin, with U = 2.5 eV on Fe: Fe, majority 0.99 × 5 and minority 0.21 × 2, 0.08 × 3."]}, "run_times": {"relaxation_and_ground_state": ["Our DFT code, r²SCAN+U single point, 8 runs: from 5 s (10 atoms, 3×3×3 k-mesh, spin-polarised, light settings) to 30 s (20 atoms, 32 k-points, spin-polarised, light settings) on 4 vCPUs, summing to 1.9 min.", "Our DFT code, r²SCAN+U single point (20 atoms, 108 k-points, spin-polarised): 16 s on 16 vCPUs (AMD EPYC).", "Our DFT code, r²SCAN+U relaxation (10 atoms, 4×4×4 k-mesh, spin-polarised, 5 steps): 86 s on 4 vCPUs (Intel Xeon).", "Our DFT code, r²SCAN+U single point with band energies, 2 runs (20 atoms, 108 k-points, spin-polarised): 13 s (bands at 18 k-points) and 18 s (bands at 40 k-points) on 16 vCPUs (AMD EPYC).", "Our DFT code, r²SCAN+U single point with band energies (20 atoms, 25 k-points, bands at 8 k-points, spin-polarised): 24 s on 4 vCPUs (AMD EPYC).", "Our DFT code, r²SCAN+U+SOC single point with band energies (20 atoms, 25 k-points, bands at 8 k-points): 2.1 min on 16 vCPUs (Intel Xeon).", "Together these used 62 vCPU-minutes."]}}